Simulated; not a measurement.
{"formula": "LiYbGaF6", "space_group": "P-31c", "property": "plasma frequency and Fermi velocity", "method": {"name": "r²SCAN", "program": "The DFT code and BoltzTraP2 26.3.1", "known_error": "In our tests on 28 metals, its plasma frequencies missed the measured ones by 13% in the median and were mostly too high, most of all in the magnets Fe and FeSn, at 1.7 and 2.6 times the measured."}, "notes": ["BoltzTraP2 interpolated the bands from 315 irreducible k-points. The sums over the Fermi surface are at 300 K, without spin–orbit coupling. The plasma frequency is Drude's, unscreened. All electrons are taken to have one mean free path λ, which isn't calculated. Correlations that make electrons heavier are left out.", "The remaining notes are on the crystal's structure and ground state.", "r²SCAN binds trivalent Yb too weakly, by about 0.6 eV for each Yb atom beyond its usual error, and divalent YbCl₂ by 0.4, in our tests against measurement."], "caution": "Some of these results are doubtful; see the notes after them.", "values": {"plasma_frequency_eV": 1.01, "rms_fermi_velocity_1e5_m_per_s": 1.28, "resistivity_times_mean_free_path_1e-16_ohm_m2": 180, "lowest_plasma_frequency_eV": 1.0, "highest_plasma_frequency_eV": 1.02, "resistivity_times_mean_free_path_along_best_axis_1e-16_ohm_m2": 173, "resistivity_times_mean_free_path_along_worst_axis_1e-16_ohm_m2": 184}, "structure": {"cell": {"a": 5.1, "c": 9.942}, "sites": [["Li", "2c", "1/3", "2/3", 0.25], ["Yb", "2b", 0, 0, 0], ["Ga", "2d", "2/3", "1/3", 0.25], ["F", "12i", 0.0163, 0.3692, 0.642]], "relaxed_in": "r²SCAN", "starting_structure": "a guess, made by putting other elements into another crystal's structure, and relaxing or resizing it with learned potentials"}, "ground_state": {"method": "r²SCAN", "program": "dft", "energy_above_hull_meV_per_atom": 55, "magnetic_order": "none"}, "notes_on_the_results": {"notes": ["The plasma frequency is 1.00 eV in the ab plane and 1.02 along c, with a root mean square of 1.01. On their own k-mesh, these sums have 0.30 states per eV and atom at the Fermi level.", "The resistivity times λ is 184 × 10⁻¹⁶ Ω m² in the ab plane and 173 along c, with a harmonic mean of 180.", "r²SCAN puts ytterbium's filled 4f states too high, so the real crystal may be a semiconductor, with no Fermi surface.", "The remaining notes are on the crystal's structure and ground state.", "r²SCAN puts ytterbium's filled 4f states too high, which often closes a gap. In that functional the crystal's electrons nearly fill whole bands, so the real one may well be a semiconductor.", "Spin–orbit coupling takes the ground state's density of states at the Fermi level from 0.34 to 0.00 per eV per atom."]}, "run_times": {"this_property": ["r²SCAN single point with band energies, 5 runs (18 atoms, 256 k-points): from 6 s (bands at 50 k-points) to 16 s (bands at 320 k-points) on 16 vCPUs (AMD EPYC), summing to 56 s.", "BoltzTraP2, band interpolation and Boltzmann transport, 3 runs (18 atoms, 16 bands): from 6 s (50 irreducible k-points) to 8 s (315 irreducible k-points) on 4 vCPUs (AMD EPYC), summing to 21 s.", "Together these used 16 vCPU-minutes."]}}